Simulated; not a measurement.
{"formula": "Ga3AlP4", "space_group": "I-42m", "property": "a calculation that gave no result", "of": {"calculation": "a search for hops corrected by DFT", "settings": {"ion": "P", "by": "interstitial", "charge": 0, "directions": 1}}, "method": {"name": "a search for hops corrected by DFT, for the crystal as relaxed in r²SCAN", "program": "UPET 0.3.1, and the DFT code"}, "notes": ["The remaining notes are on the crystal's structure and ground state.", "The gap in r²SCAN is typically 20 to 30% too narrow, by our tests."], "structure": {"cell": {"a": 5.459, "c": 10.918}, "sites": [["Ga", "2a", 0, 0, 0], ["Ga", "4d", 0, 0.5, 0.25], ["Al", "2b", 0, 0, 0.5], ["P", "8i", 0.2503, 0.2503, 0.375]], "relaxed_in": "r²SCAN", "starting_structure": "a calculated one from the Alexandria database"}, "ground_state": {"method": "r²SCAN", "program": "dft", "energy_above_hull_meV_per_atom": 3, "magnetic_order": "none"}, "notes_on_the_results": {"notes": ["No barrier is given for interstitial P in a neutral cell, since DFT didn't settle the saddle in 10 steps from the learned potential's structure. The search ran in the learned potential PET-MAD, in a supercell of 64 atoms that repeats every 10.9 Å, with the crystal's lattice held. The supercell is neutral, but its interstitial may pass charge to the crystal's bands, and a real one may be charged. As the potential relaxes it in this supercell, without DFT, the interstitial can rest in several forms. Form A is a pair of P atoms 2.12 Å apart that share one P site. Form B, which is 0.03 eV higher, is a pair of P atoms 2.11 Å apart that share one P site. Form C, which is 0.03 eV higher, is at (0.09, 0.29, 0.70), with 1 Ga at 2.21 Å, 1 Al at 2.80 Å and 2 P at 2.21 Å. Form D, which is 0.04 eV higher, is at (0.20, 0.61, 0.30), with 1 Ga at 2.21 Å, 2 more Ga at 2.94 to 2.99 Å, 1 Al at 3.05 Å and 2 P at 2.22 Å. In r²SCAN, form B is the lowest, and form A is 0.16 eV higher, form C is 0.44 eV higher and form D is 0.62 eV higher. Energies are counted from the interstitial's lowest form, and the potential's values, in the same supercell, are in brackets. Those values, all of the potential's other figures below and the lengths of the hops come from structures that the potential relaxed and DFT didn't. The potential's figures are counted from its own lowest form, which it puts 0.04 eV below the one that is lowest in r²SCAN. The interstitial's hops calculated in r²SCAN are one from form B to form B, of 1.59 Å along ⟨110⟩, with its saddle at 0.08 eV (0.33); one from form B to form A, in which 3 atoms move together, by 2.05, 1.12 and 1.09 Å, at 1.65 eV (0.47). DFT's steps broke off before they had settled the saddle at 1.65 eV, so that energy is only the last step's, and is no result. The potential's own energies, on structures that it relaxed and DFT didn't, give 0.47 eV in this supercell. DFT has no energy for the saddle that limits the path, so none of its figures counts as a value. For such a defect a potential can be much farther from DFT than for a simple ion in a salt. In the supercell the potential has 0.47 eV for the saddle that limits its own easiest path, and on the same structures, with no atom moved, a second potential, PET-OMat, has 0.21 eV."]}, "run_times": {"this_calculation": ["The learned potential PET-MAD, relaxations and nudged elastic bands for an interstitial's hops, then single points of the smaller cell in PET-OMat (65 atoms, at least 25 paths, minima and saddles relaxed again with 321 atoms): 4.2 h on 16 vCPUs (AMD EPYC).", "The learned potential PET-MAD, finite-difference Hessian to precondition DFT's steps, 6 runs (65 atoms): 54 to 57 s each on 4 vCPUs (AMD EPYC), summing to 5.6 min.", "r²SCAN single point, 26 runs (65 atoms, 1 k-point, spin-polarised): 34 to 50 s each on 4 vCPUs (AMD EPYC), summing to 18 min.", "Together these used 69 vCPU-hours."]}}